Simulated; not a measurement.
{"property": "core-level binding energies and their shifts (XPS)", "surface": "β-Si₃N₄(0001) with 6.0 NH₂ and 6.0 NH per nm²", "species": "What this step leaves on the surface.", "step": "Co-reactant's ligand exchange, on β-Si₃N₄(0001) with 6.0 NH₂ and 6.0 NH per nm²: first Zr(NEtMe)₄ binds at N–H and loses NEtMe as HNEtMe; and in this step NH₃ replaces the grafted group's NEtMe with NH₂, releasing HNEtMe", "equation": "N–Zr(NEtMe)₃* + NH₃ → N–Zr(NH₂)(NEtMe)₂* + HNEtMe", "notation": "A star marks what is bound to the surface. The atoms before a grafted atom count the surface's hydrogens that its ligands have taken, and it may be bonded to more. NEtMe is ethylmethylamido.", "molecules": ["Zr(NEtMe)₄, tetrakis(ethylmethylamido)zirconium (TEMAZ)", "NH₃, ammonia", "HNEtMe, ethylmethylamine"], "series": ["Core levels after a step on several surfaces: first Zr(NEtMe)₄ binds at X–H and loses NEtMe as HNEtMe; and in this step NH₃ replaces the grafted group's NEtMe with NH₂, releasing HNEtMe, changing the surface", "Core levels after a step on β-Si₃N₄(0001) with 6.0 NH₂ and 6.0 NH per nm²: first M(NEtMe)₄ binds at N–H and loses NEtMe as HNEtMe; and in this step NH₃ replaces the grafted group's NEtMe with NH₂, releasing HNEtMe, changing the central atom M", "Core levels after a step on β-Si₃N₄(0001) with 6.0 NH₂ and 6.0 NH per nm²: first ZrL₄ binds at N–H and loses L as HL; and in this step NH₃ replaces the grafted group's L with NH₂, releasing HL, changing the ligand L", "Core levels after a step on β-Si₃N₄(0001) with 6.0 NH₂ and 6.0 NH per nm²: first Zr(NEtMe)₄ binds at N–H and loses NEtMe as HNEtMe; and in this step HY replaces the grafted group's NEtMe with Y, releasing HNEtMe, changing the molecule HY"], "slab": "The slab was cut from the bulk crystal, with five atomic planes. Its lowest layers are held at the bulk's places, and their cut bonds are capped with H. Its top was annealed with the learned potential PET-MAD-S 1.6, and r²SCAN+rVV10 then chose among several forms. Here its cell has 45 Si, 72 N, 62 H, Zr and 6 C in all, on 1.50 nm², which makes 0.67 of the added species per nm². The crystal's own narrow channels run straight through the slab, to its held back.", "definition": "A binding energy is the energy that takes one electron out of that atom's core shell, with the other electrons relaxed and the nuclei held, as in the main line of an X-ray photoelectron spectrum (XPS). It counts from the clean face's vacuum level, with the substrate's own lines held where they are on the clean face, as spectra are aligned in practice. A measured spectrum counts from the sample's Fermi level, and so lies several eV lower, so it's the distances between the lines here, the substrate's included, that compare with one. A shift is this line less the other, so that a positive one is a higher binding energy. Its initial-state part is the change in the depth of the shell's Kohn–Sham level without a hole, and its final-state part is the rest, which is negative where the hole is better screened. Satellites, multiplets and vibrations are left out.", "method": "Plane-wave PAW DFT in VASP 6.6.1, in r²SCAN, HSE06 and PBEsol, all on that one structure, with a cutoff of 450 eV, real-space projectors, Gaussian smearing of 0.05 eV, the Γ point, and the Coulomb kernel cut off across the vacuum. The PAW files are Si_GW, N_GW, H, Zr_sv and C. Each energy is the difference of two self-consistent total energies, with and without the hole (ΔSCF). The hole is spherical and has no spin, and the rest of the core is frozen. The runs have no spin. The electron leaves the slab. Our own classical correction turns the thin slab, with a hole in every cell, into a thick solid with one hole. It treats the hole as a charge in a layered dielectric (after Komsa and Pasquarello, Phys. Rev. Lett. 110, 095505, 2013), whose permittivity is the slab's own answer to a field in r²SCAN. With a hole the bands' fillings are held, with few or no empty bands, so VASP's warnings of too few bands and of their order are expected. The energy is minimised until a step gains under 3 meV, or for at most 16 steps (twice, if those still gain over 30), in PBEsol from the ground state's orbitals, and then in each other functional from the last one's. That aims at the state which grows out of the ground state, though where the hole pulls an empty level down, electrons can drift into it. Charges are Bader's, from critic2, and count the hole's own. They're only a rough guide to a shift, since a hole makes its atom's basin swell, and the border between two atoms of one element moves easily. So a species' gain of Bader electrons overstates what the hole draws from the slab, most of all where its atom is bonded to the surface. A bond here is a distance within about 0.4 Å of the sum of two covalent radii.", "scale": "The calculation gives only differences, so each functional is made to match one measured line of each element, which no shift depends on: Zr 3d5/2 at 178.8 eV from the Fermi level in zirconium (as given by the X-Ray Data Booklet), with HSE06 made to match r²SCAN on ZrCl4 gas instead; N 1s at 405.52 eV in NH3 gas (as given by Jana and Herbert, 2023); C 1s at 290.84 eV in CH4 gas (as given by Wang and Chong, 2025); Si 2p3/2 at 107.1 eV in SiH4 gas (our estimate from the 107.3 eV that Ozaki et al., 2016 give for Si 2p, which we take for the doublet's centre). ", "known_errors": "Our lab check was on OH, water and small molecules on oxides, half of them on TiO₂. r²SCAN missed 14 measured shifts between two lines of one element in one sample by 0.30 eV on average, or 11% of their mean size (HSE06 by 0.31 eV and PBEsol by 0.29 eV), and by 1.1 at most, and had the right sign in 14 of the 14 of 0.2 eV or more. It missed 4 distances between lines of unlike elements by 0.34 eV on average, or 0.16% (HSE06 by 0.26 eV and PBEsol by 0.53 eV), and by 0.5 at most. That met our own marks. It had no case like this one, with such a species on this sort of substrate, so these values' errors may be larger. A transition metal's own line in a compound is less sure: r²SCAN missed 6 measured shifts of Ti, Cr, Fe and Co between gases by 0.45 eV on average, or 18% (HSE06 by 0.30 eV). The scale of Zr is set in a metallic crystal, and carries over to other materials less well. On such scales r²SCAN's binding energies of gases were off from measurements by -0.1 to +0.1 eV for Sn, -1.2 to -0.3 eV for Ti, -1.1 to -0.3 eV for Cr, +0.3 to +0.4 eV for Fe and +0.2 to +0.9 eV for Co (at most 0.3%), and no other element was tested. A distance between such a line and another element's has that error too, and shifts between like compounds should be surer. On the molecules by which we chose the PAW files, r²SCAN's shifts differed on average from those of all-electron PySCF, whose whole core relaxes, by 0.05 eV for Zr (2%; 4 molecules; 0.05 eV in the final-state part alone), 0.04 eV for N (1%; 8 molecules; 0.02 eV in the final-state part alone), 0.05 eV for C (1%; 10 molecules; 0.03 eV in the final-state part alone) and 0.18 eV for Si (7%; 6 molecules; 0.11 eV in the final-state part alone). In tests on a few insulators and semiconductors, a line moved by 0.03 eV on average and 0.16 at most with the holes twice as far apart, at the same coverage (21 holes, in PBEsol); by 0.03 eV on average and 0.10 at most with a thicker slab (9 holes, in PBEsol); by 0.01 eV on average and 0.08 at most with a finer k-mesh (15 holes, in PBEsol); by 0.03 eV on average and 0.13 at most with a cutoff of 600 eV and exact projectors (9 holes, in r²SCAN). Between our thin slabs of one compound, the distance of the substrate's own lines from each other varies by up to about 0.4 eV (0.7 in SrTiO₃). No shift of a surface species from a free molecule was checked against measurements, and such a one also has the error of the face's vacuum level. The lines are for this coverage, and include the field of the species in the other cells. In three PBEsol tests outside metals, a quarter of the coverage moved a line by 0.14 to 0.37 eV, or 14 to 27% of the species' change to the vacuum level. A line also depends on its structure: bonds 0.02 Å shorter moved one molecule's Hf 4f by 0.22 eV.", "substrate": {"about": "Its own lines are of a hole on one atom near the clean slab's middle, which is only 4 Å under its outermost atoms, moved by their initial-state shifts to the mean of that element's atoms there.", "binding_energy_eV": {"Si 2p3/2": {"r²SCAN": 104.67, "HSE06": 104.68, "PBEsol": 104.55}, "N 1s": {"r²SCAN": 400.42, "HSE06": 400.44, "PBEsol": 400.55}}, "standard_deviation_of_those_atoms'_levels_in_r²SCAN_eV": {"Si": 0.05, "N": 0.1}, "electronic_permittivity_in_the_slab's_middle_in_r²SCAN": 4.1, "change_of_the_vacuum_level_from_the_clean_face's_in_r²SCAN_eV": 0.52}, "lines": [{"line": "Zr 3d5/2", "atom": "Zr1", "which_is": "Zr in C6H18N3Zr, bonded to 3 N, and to 2 N of the surface", "atoms_like_it_with_itself": 1, "bond_lengths_ang": {"N": [2.07, 2.07, 2.13], "surface N": [2.15, 2.61]}, "height_over_the_clean_face's_outermost_heavy_atom_ang": 1.5, "binding_energy_eV": {"r²SCAN": 184.19, "HSE06": 184.16, "PBEsol": 183.87}, "shifts": [{"from": "free Zr(NEtMe)4's Zr bonded to 4 N", "eV": {"r²SCAN": -0.96, "HSE06": -1.0, "PBEsol": -1.0}, "initial-state_part_in_r²SCAN_eV": -0.23, "final-state_part_in_r²SCAN_eV": -0.73}], "in_r²SCAN": {"bader_charge_without_and_with_the_hole_e": [2.42, 2.34], "species'_gain_of_bader_electrons_with_the_hole": 0.36, "correction_for_the_hole's_images_already_included_eV": 2.42}}, {"line": "N 1s", "atom": "N2", "which_is": "N in C6H18N3Zr, bonded to 2 H and Zr", "atoms_like_it_with_itself": 1, "bond_lengths_ang": {"H": [1.01, 1.01], "Zr": [2.13]}, "hydrogen_bonds": ["accepted from N, 2.07 Å from the H"], "height_over_the_clean_face's_outermost_heavy_atom_ang": 2.2, "binding_energy_eV": {"r²SCAN": 401.11, "HSE06": 401.12, "PBEsol": 401.18}, "shifts": [{"from": "the substrate's own line", "eV": {"r²SCAN": 0.69, "HSE06": 0.69, "PBEsol": 0.63}, "initial-state_part_in_r²SCAN_eV": 0.05, "final-state_part_in_r²SCAN_eV": 0.64}, {"from": "free NH3's N bonded to 3 H", "eV": {"r²SCAN": -4.41, "HSE06": -4.4, "PBEsol": -4.34}, "initial-state_part_in_r²SCAN_eV": -1.66, "final-state_part_in_r²SCAN_eV": -2.75}], "in_r²SCAN": {"bader_charge_without_and_with_the_hole_e": [-1.42, -1.26], "species'_gain_of_bader_electrons_with_the_hole": 0.17, "correction_for_the_hole's_images_already_included_eV": 2.42}}, {"line": "C 1s", "atom": "C3", "which_is": "C in C6H18N3Zr, bonded to 3 H and N", "atoms_like_it_with_itself": 2, "bond_lengths_ang": {"H": [1.09, 1.1, 1.1], "N": [1.44]}, "height_over_the_clean_face's_outermost_heavy_atom_ang": 4.4, "binding_energy_eV": {"r²SCAN": 289.24, "HSE06": 289.22, "PBEsol": 289.24}, "shifts": [{"from": "free Zr(NEtMe)4's C bonded to 3 H and N (the mean of 4 such atoms, at 290.77 eV in r²SCAN, which lie from 290.72 to 290.89)", "eV": {"r²SCAN": -1.53, "HSE06": -1.58, "PBEsol": -1.5}, "initial-state_part_in_r²SCAN_eV": -0.92, "final-state_part_in_r²SCAN_eV": -0.61}], "in_r²SCAN": {"bader_charge_without_and_with_the_hole_e": [0.38, -0.74], "species'_gain_of_bader_electrons_with_the_hole": 0.14, "range_of_the_like_atoms'_initial-state_shifts_from_this_one_eV": [0.0, 0.21], "correction_for_the_hole's_images_already_included_eV": 2.66}}, {"line": "N 1s", "atom": "N4", "which_is": "N in C6H18N3Zr, bonded to 2 C and Zr", "atoms_like_it_with_itself": 2, "bond_lengths_ang": {"C": [1.44, 1.45], "Zr": [2.07]}, "height_over_the_clean_face's_outermost_heavy_atom_ang": 3.0, "binding_energy_eV": {"r²SCAN": 401.05, "HSE06": 401.07, "PBEsol": 401.27}, "shifts": [{"from": "the substrate's own line", "eV": {"r²SCAN": 0.63, "HSE06": 0.63, "PBEsol": 0.72}, "initial-state_part_in_r²SCAN_eV": 0.41, "final-state_part_in_r²SCAN_eV": 0.22}, {"from": "free Zr(NEtMe)4's N bonded to 2 C and Zr", "eV": {"r²SCAN": -1.6, "HSE06": -1.61, "PBEsol": -1.56}, "initial-state_part_in_r²SCAN_eV": -0.86, "final-state_part_in_r²SCAN_eV": -0.74}], "in_r²SCAN": {"bader_charge_without_and_with_the_hole_e": [-1.26, -1.19], "species'_gain_of_bader_electrons_with_the_hole": 0.16, "range_of_the_like_atoms'_initial-state_shifts_from_this_one_eV": [0.0, 0.27], "correction_for_the_hole's_images_already_included_eV": 2.51}}, {"line": "C 1s", "atom": "C5", "which_is": "C in C6H18N3Zr, bonded to 2 H, N and C", "atoms_like_it_with_itself": 2, "bond_lengths_ang": {"H": [1.1, 1.1], "N": [1.45], "C": [1.53]}, "height_over_the_clean_face's_outermost_heavy_atom_ang": 2.8, "binding_energy_eV": {"r²SCAN": 289.24, "HSE06": 289.25, "PBEsol": 289.27}, "shifts": [{"from": "free Zr(NEtMe)4's C bonded to 2 H, N and C", "eV": {"r²SCAN": -1.53, "HSE06": -1.57, "PBEsol": -1.52}, "initial-state_part_in_r²SCAN_eV": -0.68, "final-state_part_in_r²SCAN_eV": -0.85}], "in_r²SCAN": {"bader_charge_without_and_with_the_hole_e": [0.42, -0.71], "species'_gain_of_bader_electrons_with_the_hole": 0.11, "range_of_the_like_atoms'_initial-state_shifts_from_this_one_eV": [0.0, 0.17], "correction_for_the_hole's_images_already_included_eV": 2.5}}, {"line": "C 1s", "atom": "C6", "which_is": "C in C6H18N3Zr, bonded to 3 H and C", "atoms_like_it_with_itself": 2, "bond_lengths_ang": {"H": [1.09, 1.09, 1.09], "C": [1.53]}, "height_over_the_clean_face's_outermost_heavy_atom_ang": 2.8, "binding_energy_eV": {"r²SCAN": 288.66, "HSE06": 288.65, "PBEsol": 288.68}, "shifts": [{"from": "free Zr(NEtMe)4's C bonded to 3 H and C", "eV": {"r²SCAN": -1.43, "HSE06": -1.45, "PBEsol": -1.4}, "initial-state_part_in_r²SCAN_eV": -0.56, "final-state_part_in_r²SCAN_eV": -0.87}], "in_r²SCAN": {"bader_charge_without_and_with_the_hole_e": [0.0, -1.08], "species'_gain_of_bader_electrons_with_the_hole": 0.08, "range_of_the_like_atoms'_initial-state_shifts_from_this_one_eV": [0.0, 0.15], "correction_for_the_hole's_images_already_included_eV": 2.51}}, {"line": "N 1s", "atom": "N7", "which_is": "surface N bonded to 2 H and Si, and to Zr of the species", "atoms_like_it_with_itself": 1, "bond_lengths_ang": {"H": [1.01, 1.02], "Si": [1.76], "species Zr": [2.61]}, "height_over_the_clean_face's_outermost_heavy_atom_ang": 0.1, "binding_energy_eV": {"r²SCAN": 402.56, "HSE06": 402.6, "PBEsol": 402.51}, "shifts": [{"from": "the substrate's own line", "eV": {"r²SCAN": 2.14, "HSE06": 2.17, "PBEsol": 1.96}, "initial-state_part_in_r²SCAN_eV": 1.4, "final-state_part_in_r²SCAN_eV": 0.74}], "in_r²SCAN": {"bader_charge_without_and_with_the_hole_e": [-1.62, -1.44], "correction_for_the_hole's_images_already_included_eV": 2.21}}, {"line": "N 1s", "atom": "N8", "which_is": "surface N bonded to H and Si, and to Zr of the species", "atoms_like_it_with_itself": 1, "bond_lengths_ang": {"H": [1.01], "Si": [1.7], "species Zr": [2.15]}, "hydrogen_bonds": ["accepted from N, 2.24 Å from the H"], "height_over_the_clean_face's_outermost_heavy_atom_ang": 0.1, "binding_energy_eV": {"r²SCAN": 400.16, "HSE06": 400.2, "PBEsol": 400.31}, "shifts": [{"from": "the substrate's own line", "eV": {"r²SCAN": -0.26, "HSE06": -0.24, "PBEsol": -0.24}, "initial-state_part_in_r²SCAN_eV": -0.27, "final-state_part_in_r²SCAN_eV": 0.01}], "in_r²SCAN": {"bader_charge_without_and_with_the_hole_e": [-1.81, -1.48], "correction_for_the_hole's_images_already_included_eV": 2.24}}], "agreement_of_the_functionals": {"shifts_whose_sign_they_agree_on": 10, "shifts_whose_sign_they_disagree_on": 0, "their_mean_span": "0.07 eV, or 5% of the shifts' mean size"}, "clean_face's_top_atoms'_binding_energies_in_r²SCAN_eV": ["N bonded to 2 H and Si, 0.0 Å deep: 402.16", "N bonded to H and 2 Si, 1.5 Å deep: 400.95", "N bonded to 3 Si, 1.2 Å deep: 400.59", "N bonded to 3 Si, 2.9 Å deep: 400.64"], "structure": {"about": "In Å, with z along the outward normal. The atoms with lines are numbered, and the rest of the species and the slab's nearest atoms follow.", "cell_ang": [[13.158, 0.0, 0.0], [-6.579, 11.395, 0.0], [0.0, 0.0, 24.0]], "atoms": ["Zr1 0.00 0.00 0.00", "N2 1.98 -0.44 0.63", "C3 -0.30 1.18 2.90", "N4 -0.09 1.43 1.49", "C5 0.41 2.77 1.23", "C6 -0.68 3.84 1.29", "N7 0.63 -2.11 -1.40", "N8 -0.87 1.33 -1.45", "H -1.42 3.65 0.52", "H -1.18 3.83 2.26", "H -0.26 4.84 1.14", "H 1.21 3.02 1.95", "H 0.88 2.79 0.24", "H -0.64 0.16 3.06", "H 0.63 1.32 3.48", "H -1.05 1.86 3.34", "C -1.86 -3.64 1.31", "C -1.07 -2.39 1.67", "N -1.42 -1.21 0.90", "C -2.72 -0.67 1.22", "H -1.53 -4.49 1.91", "H -1.73 -3.90 0.26", "H -2.93 -3.51 1.49", "H 0.00 -2.59 1.52", "H -1.20 -2.19 2.74", "H -3.55 -1.34 0.94", "H -2.89 0.27 0.67", "H -2.82 -0.45 2.29", "H 2.37 0.02 1.45", "H 2.64 -1.17 0.36", "H 1.59 -2.30 -1.15", "H -1.59 2.00 -1.22", "H 0.12 -2.98 -1.29", "Si -0.03 1.54 -2.91", "Si 0.37 -1.40 -2.99", "H 2.87 0.88 -0.69", "H -3.95 -2.75 -0.73", "H -1.67 -0.55 -2.38", "H -1.72 -5.42 -1.42", "H 0.63 4.42 -1.37", "H -2.50 -2.22 -1.32", "H 0.96 5.91 -0.70", "N 1.06 0.17 -2.78", "H -2.40 5.23 -1.36", "N -1.32 -1.23 -3.05", "H 1.75 2.87 -2.33", "N -3.45 -2.47 -1.56", "H 3.51 -1.72 -2.21", "H -3.53 2.00 -2.32", "H -0.54 -6.35 -0.68", "N 1.00 2.90 -3.02", "H -3.85 4.78 -0.69", "N -1.01 -6.14 -1.55", "N -0.93 1.58 -4.41"]}, "run_times": ["the ground state of a slab in VASP, in PBEsol and then r²SCAN and then HSE06, with its answer to a field (186 atoms): 1,408 s on 16 vCPUs (AMD EPYC).", "a core hole of a slab in VASP, in PBEsol and then r²SCAN and then HSE06, 8 runs (186 atoms): 906 to 1,330 s each on 16 vCPUs (AMD EPYC)."]}